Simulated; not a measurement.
{"formula": "Ba3SnRuO7", "space_group": "I4mm", "property": "relaxed structure and formation energy", "method": {"name": "r²SCAN", "program": "dft", "known_error": "On oxides and halides in our tests, it missed measured formation enthalpies by 0.07 eV per atom and volumes by 1% on average. Its competing phases and elements may have used any of our builds. Put on one zero, their energies agreed within 0.13 meV per atom in nine of ten, but about one magnetic run in fifty ended in another state."}, "notes": ["A learned potential took the relaxation's first steps, and DFT finished it. No distortion of lower symmetry was looked for, except any that an order of spins or orbitals brings, so the crystal may be unstable against one.", "The values with spin–orbit coupling rest on a further run, with no atom moved and the spins started along c. All the others leave it out.", "The hull is built from a list of measured and predicted phases of these elements, in the same method. Most of those were relaxed by a learned potential and then loosely by DFT, which in a few left the potential's cell as it was.", "In our tests the cohesive energies of 22 transition metals missed by 0.4 eV per atom on average, and a compound carries its elements' errors in proportion.", "The states at the Fermi level are averaged over about 0.1 eV.", "A label such as Ba1 counts that element's sites, in the structure's order.", "Our list of phases has no other structure of this formula, so none was compared.", "Without a U, r²SCAN can turn an insulating oxide or halide with moments into a metal.", "The magnetic orders were compared without spin–orbit coupling, which is strong on Ru, and can change which is lowest.", "r²SCAN can give a metal moments that are too large, or that the real one lacks, and can choose the wrong order."], "caution": "Some of these results are doubtful; see the notes after them.", "values": {"formation_energy_eV_per_atom": -2.356, "energy_above_hull_meV_per_atom": 24, "cohesive_energy_eV_per_atom": 5.32, "band_gap_eV": 0.0, "states_at_fermi_level_per_eV_per_atom": 0.2, "unenhanced_sommerfeld_coefficient_mJ_per_K2_per_mol_of_atoms": 0.47, "density_g_per_cm3": 6.9, "volume_Å3_per_atom": 14.91, "magnetic_order": "ferromagnetic", "kind_of_order_is_decided_in_this_method": false, "net_moment_μB_per_formula_unit": 2.09, "formation_energy_with_spin_orbit_eV_per_atom": -2.355, "band_gap_with_spin_orbit_eV": 0.0, "states_at_fermi_level_with_spin_orbit_per_eV_per_atom": 0.19, "dimensions_of_bonding": 3, "is_polar": true, "nearest_neighbours_Å": {"Ru–O": 2.0, "Sn–O": 2.04, "Ba–O": 2.68}, "neighbours": {"Ba1": "9 O (1 at 2.69, 4 at 2.77 and 4 at 2.88 Å)", "Ba2": "12 O (4 at 2.87, 4 at 2.88 and 4 at 2.93 Å) [BaO₁₂ cuboctahedron]", "Ba3": "9 O (1 at 2.68, 4 at 2.84 and 4 at 2.88 Å)", "Sn": "6 O (4 at 2.04, 1 at 2.08 and 1 at 2.09 Å) [SnO₆ octahedron]", "Ru": "6 O (1 at 2.00, 4 at 2.04 and 1 at 2.06 Å) [RuO₆ octahedron]", "O1": "1 Ru at 2.00 Å and 5 Ba (1 at 2.68 and 4 at 2.88 Å)", "O2": "1 Ru at 2.06 Å, 1 Sn at 2.09 Å (Ru–O–Sn 180°) and 4 Ba at 2.88 Å", "O3": "1 Sn at 2.08 Å and 5 Ba (1 at 2.69 and 4 at 2.88 Å)", "O4": "2 Ru at 2.04 Å (179° apart) and 4 Ba (2 at 2.77 and 2 at 2.87 Å)", "O5": "2 Sn at 2.04 Å (179° apart) and 4 Ba (2 at 2.84 and 2 at 2.93 Å)"}, "shortest_distances_of_other_pairs_Å": {"Ba–Ru": 3.43, "Ba–Sn": 3.48, "Ba–Ba": 3.9}, "lowest_mixture_of_other_formulas": [{"formula": "Ba4Ru3O10", "space_group": "Cmce", "share_of_atoms": 0.472, "formation_energy_eV_per_atom": -2.164, "structure_is_from": "the Materials Project"}, {"formula": "Ba3Sn2O7", "space_group": "I4/mmm", "share_of_atoms": 0.333, "formation_energy_eV_per_atom": -2.552, "structure_is_from": "the Materials Project"}, {"formula": "Ba2SnO4", "space_group": "I4/mmm", "share_of_atoms": 0.194, "formation_energy_eV_per_atom": -2.612, "structure_is_from": "the Materials Project"}], "energy_above_that_mixture_meV_per_atom": 24}, "structure": {"cell": {"a": 4.071, "c": 21.59}, "sites": [["Ba", "2a", 0, 0, 0], ["Ba", "2a", 0, 0, 0.1806], ["Ba", "2a", 0, 0, 0.3697], ["Sn", "2a", 0, 0, 0.779], ["Ru", "2a", 0, 0, 0.5865], ["O", "2a", 0, 0, 0.494], ["O", "2a", 0, 0, 0.682], ["O", "2a", 0, 0, 0.8754], ["O", "4b", 0, 0.5, 0.0872], ["O", "4b", 0, 0.5, 0.2782]], "relaxed_in": "r²SCAN", "before_relaxation": {"source": "a calculated one, made by putting other elements into a structure from the Materials Project or the Crystallography Open Database and relaxing it with the learned potential PET-OMat", "space_group": "I4mm", "cell": {"a": 4.137, "c": 21.684}, "sites": [["Ba", "2a", 0, 0, 0], ["Ba", "2a", 0, 0, 0.1793], ["Ba", "2a", 0, 0, 0.3687], ["Sn", "2a", 0, 0, 0.7783], ["Ru", "2a", 0, 0, 0.5857], ["O", "2a", 0, 0, 0.4938], ["O", "2a", 0, 0, 0.6802], ["O", "2a", 0, 0, 0.8754], ["O", "4b", 0, 0.5, 0.0862], ["O", "4b", 0, 0.5, 0.2772]]}}, "notes_on_the_results": {"notes": ["Through its 9 O, Ba1 shares faces with 5 Ba and 4 Ru, edges with 4 Ba, and corners with 8 Ba and 1 Sn. Through its 12 O, Ba2 shares faces with 6 Ba, 4 Sn and 4 Ru, and corners with 12 Ba. Through its 9 O, Ba3 shares faces with 5 Ba and 4 Sn, edges with 4 Ba, and corners with 8 Ba and 1 Ru. Through its 6 O, Sn shares faces with 8 Ba, and corners with 1 Ba, 4 Sn (Sn–O–Sn 179°) and 1 Ru. Through its 6 O, Ru shares faces with 8 Ba, and corners with 1 Ba, 1 Sn and 4 Ru (Ru–O–Ru 179°).", "The formation energy is relative to bcc Ba, grey Sn, hcp Ru and O₂ molecules.", "The magnetic order is undecided, since the lowest states are too close to rank with confidence."]}, "run_times": {"relaxation_and_ground_state": ["r²SCAN single point, 10 runs: from 10 s (12 atoms, 100 k-points, light settings) to 29 s (24 atoms, 36 k-points, spin-polarised, light settings) on 4 vCPUs (AMD EPYC), summing to 3.2 min.", "r²SCAN single point, 7 runs (spin-polarised): from 11 s (24 atoms, 64 k-points, light settings) to 71 s (48 atoms, 128 k-points, light settings) on 16 vCPUs (AMD EPYC), summing to 3.0 min.", "r²SCAN relaxation (12 atoms, 243 k-points, spin-polarised, 5 steps): 16 s on 16 vCPUs (AMD EPYC).", "r²SCAN single point with band energies (12 atoms, 576 k-points, bands at 119 k-points, spin-polarised): 31 s on 16 vCPUs (AMD EPYC).", "r²SCAN single point with density of states (12 atoms, 147 k-points, 1,176-point k-mesh for the density of states, spin-polarised): 28 s on 16 vCPUs (AMD EPYC).", "r²SCAN+SOC single point with density of states (12 atoms, 147 k-points, 1,176-point k-mesh for the density of states): 39 s on 16 vCPUs (AMD EPYC).", "Together these used 91 vCPU-minutes."]}}